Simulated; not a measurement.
{"formula": "Ba6Rh2PtAg", "space_group": "R3", "property": "Bader charges", "method": {"name": "r²SCAN, with Bader's analysis of the density", "program": "our DFT code", "known_error": "In our tests on over 100 crystals, our DFT code's and VASP's mean charges of an element differed by 0.01 e in the median, and by about 0.3 e at most, in perchlorates, where our DFT code's match a calculation with all the electrons."}, "notes": ["A Bader charge is not an oxidation state: in a salt it's usually smaller, and in an alloy it also counts how the atoms share the space.", "Our own script averages the atoms' charges, and gives any maximum of the density on a bond between two like atoms of a non-metal or metalloid to those atoms.", "Electrons between the atoms, as in an electride, count as an atom's unless the density has a maximum there.", "The values leave out spin–orbit coupling."], "structure": {"cell": {"a": 7.907, "c": 21.727}, "sites": [["Ba", "9b", -0.0015, 0.3509, 0], ["Ba", "9b", 0.0555, 0.7103, 0.8283], ["Rh", "3a", 0, 0, 0.2591], ["Rh", "3a", 0, 0, 0.7548], ["Pt", "3a", 0, 0, 0.0679], ["Ag", "3a", 0, 0, 0.561]], "relaxed_in": "r²SCAN", "starting_structure": "a calculated one from the Alexandria database"}, "values": {"mean_charges_e": {"Ba": 1.05, "Rh": -1.73, "Pt": -1.65, "Ag": -1.17}, "mean_basin_volumes_Å3": {"Ba": 35.3, "Rh": 43.5, "Pt": 44.3, "Ag": 49.0}}, "ground_state": {"method": "r²SCAN", "program": "our DFT code", "energy_above_hull_meV_per_atom": 77, "magnetic_order": "none"}, "run_times": {"this_property": ["Our DFT code, r²SCAN single point with Bader charges (10 atoms, 245 k-points): 35 s on 16 vCPUs (Intel Xeon)."]}}